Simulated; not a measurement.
{"material": "amorphous Y₅₂La₄₈ oxide", "family": "amorphous high-κ oxides", "design": {"base": "Y", "second": "La", "second_percent": 48, "third": null, "third_percent": 0, "fourth": null, "fourth_percent": 0, "nitrogen": 0}, "nominal_atomic_percent": {"La": 19.2, "O": 60.0, "Y": 20.8}, "method": "One cell of this glass, which learned potentials quenched from the melt and DFT then relaxed. One cell's values scatter about the glass's. Springs kept the hot anions from pairing. So fast a quench leaves more disorder than a real glass has, and the composition may really crystallise or unmix. VASP then calculated the cells in r²SCAN+rVV10 at one k-point, without spin. A cell counts as relaxed if no force is over 0.15 eV/Å. A learned potential proposes how the ions follow a strain or a field, and directions in which it slides are pinned. That can leave one cell's modulus a fifth too high. The moduli are Voigt's averages, an upper bound. Neighbours are counted within 1.32 times the cation's usual distance to its three nearest anions, and their means are over the cations. The mean bond length averages each kind of bond's median. The formation energy is from the elements' crystals and molecules, whose runs had their own cutoff and k-meshes, with no correction. The electrons' responses are plain r²SCAN's. The spectrum is of independent electrons on a finer mesh, with the empty bands raised by HSE06's shift. Tauc's line is fitted where α is 30,000 to 200,000 per cm, and no gap is given where it ends well below the cells' lowest transitions. The index is at 633 nm, from ε∞ in a finite field, with that spectrum's dispersion.", "check_against_measurements": {"summary": "Against measurements on dense films and bulk glasses of oxides and oxynitrides, this method's mean error, and its root-mean-square error in a change, were: density 1% low and 5% (45 cases); Young's modulus 18% low and 21% (29 cases); index 1% high and 3% (34 cases); dielectric constant κ 3% low and 37% (76 cases); Tauc gap 13% low and 23% (31 cases, and 1 with no value). Over amorphous materials of all sorts, they were 1% high and 2% for 50 bond lengths, and 1% high and 13% for 53 coordination numbers. No formation energy or thermal conductivity was compared.", "properties": {"density": {"bar": "met", "least_change_taken_as_resolved": "12%"}, "Young's modulus": {"bar": "missed, with an error in a change of 21% (23% among films), against a bar of 11% and 64% for predicting no change", "least_change_taken_as_resolved": "26%"}, "refractive index": {"bar": "missed, with an error in a change of 4.1% among films, against a bar of 3.5% and 19% for predicting no change", "least_change_taken_as_resolved": "7%"}, "dielectric constant κ": {"bar": "missed, with an error in a change of 37% (45% among films), against a bar of 15% and 90% for predicting no change", "least_change_taken_as_resolved": "57%"}, "Tauc gap": {"bar": "missed, with an error in a change of 23%, against a bar of 9% and 39% for predicting no change", "least_change_taken_as_resolved": "26%"}, "mean bond length": {"bar": "missed, with an error in a change of 2.7% among films, against a bar of 2% and 22% for predicting no change", "least_change_taken_as_resolved": "4%"}, "mean coordination number": {"bar": "missed, with an error in a change of 13% (15% among films), against a bar of 10% and 69% for predicting no change", "least_change_taken_as_resolved": "17%"}}}, "known_limit": "In the comparison with measurements, five of nine films with much La or Zr had a calculated κ of 1.6 to 1.8 times the measured one, though two of LaLuO₃ had a third too little. So a rise in κ that comes from adding either may not be real.", "atoms_in_the_cell": {"La": 20, "O": 60, "Y": 20}, "density_g_per_cm3": 5.656, "youngs_modulus_gpa": 94.225, "mean_coordination": 6.15, "mean_bond_length_angstrom": 2.364, "formation_energy_ev_per_atom": -3.707, "static_dielectric_constant": 21.315, "refractive_index": 2.034, "tauc_gap_ev": 5.067, "bulk_modulus_gpa": 81.324, "shear_modulus_gpa": 36.049, "electronic_dielectric_constant": 4.01, "hse06_gap_between_levels_at_gamma_ev": 4.905, "failures": [], "structure_from_the_learned_potential": {"cubic_cell_side_angstrom": 11.736, "positions_angstrom": {"La": [[6.037, 1.987, 5.836], [10.777, 0.546, 7.844], [1.804, 6.309, 10.916], [5.587, 6.784, 10.157], [3.504, 8.403, 2.068], [11.49, 9.875, 10.363], [10.507, 3.884, 6.346], [0.157, 4.494, 1.735], [9.748, 7.627, 4.499], [9.778, 0.903, 4.282], [3.997, 4.623, 2.181], [0.487, 10.164, 5.024], [6.211, 0.829, 10.291], [5.086, 5.838, 5.406], [1.852, 2.691, 4.836], [7.971, 9.24, 8.784], [8.528, 4.057, 3.417], [1.679, 6.485, 4.557], [3.208, 10.503, 11.013], [3.104, 0.575, 7.87]], "O": [[7.034, 7.475, 4.777], [9.909, 11.51, 10.035], [3.789, 1.183, 10.178], [3.596, 5.626, 9.548], [5.782, 11.423, 5.522], [1.771, 0.593, 0.309], [1.547, 0.294, 3.739], [3.272, 10.062, 8.88], [11.613, 1.839, 6.015], [4.479, 6.788, 3.277], [7.868, 11.405, 3.398], [3.127, 6.832, 6.473], [10.208, 11.122, 5.877], [1.042, 0.664, 8.974], [7.78, 11.498, 0.488], [11.29, 5.959, 11.661], [6.179, 1.927, 8.154], [6.276, 4.69, 3.516], [0.255, 9.645, 8.049], [10.319, 8.876, 0.563], [8.142, 2.511, 1.658], [3.64, 1.56, 5.793], [9.841, 2.793, 8.368], [0.852, 4.396, 9.521], [6.677, 4.516, 6.77], [8.446, 5.755, 1.662], [9.968, 8.268, 9.641], [4.532, 8.552, 11.657], [2.902, 3.039, 8.284], [6.659, 7.478, 8.187], [7.984, 2.399, 10.532], [4.97, 11.494, 0.621], [4.78, 9.901, 3.298], [11.003, 2.901, 3.261], [6.157, 4.485, 9.917], [9.81, 5.563, 7.962], [11.235, 2.737, 11.571], [1.538, 8.766, 0.112], [9.137, 8.207, 6.76], [0.159, 7.84, 5.756], [5.632, 5.738, 0.752], [9.246, 5.479, 5.139], [2.832, 3.578, 11.605], [1.663, 8.679, 3.382], [6.304, 10.397, 9.86], [2.016, 2.923, 2.376], [1.266, 7.081, 8.726], [4.675, 1.42, 3.017], [8.364, 2.411, 5.196], [5.524, 2.582, 0.391], [0.926, 4.702, 6.024], [2.081, 6.138, 1.699], [7.383, 8.849, 2.177], [3.351, 4.563, 4.485], [10.648, 9.37, 3.27], [7.455, 8.12, 10.913], [11.347, 6.366, 3.127], [8.617, 5.172, 10.548], [2.571, 10.446, 6.082], [10.38, 0.305, 1.765]], "Y": [[3.758, 11.51, 4.416], [9.258, 7.034, 11.517], [1.408, 2.311, 10.351], [6.635, 9.787, 4.31], [9.172, 10.225, 1.857], [0.198, 8.085, 1.823], [3.638, 1.654, 1.007], [10.99, 7.567, 7.817], [10.487, 4.326, 9.931], [6.589, 0.972, 2.001], [0.584, 1.187, 2.022], [6.386, 9.69, 0.256], [7.208, 4.106, 0.196], [2.164, 5.109, 7.85], [9.448, 1.285, 11.678], [6.654, 6.739, 2.486], [4.264, 3.495, 9.935], [7.62, 3.538, 8.629], [2.302, 8.735, 7.542], [7.949, 6.358, 6.833]]}}, "structure_relaxed_by_dft": {"cubic_cell_side_angstrom": 11.743, "positions_angstrom": {"La": [[6.03, 2.031, 5.832], [10.794, 0.489, 7.838], [1.822, 6.32, 10.918], [5.608, 6.782, 10.186], [3.512, 8.403, 2.06], [11.495, 9.854, 10.374], [10.51, 3.855, 6.37], [0.166, 4.507, 1.748], [9.763, 7.636, 4.519], [9.771, 0.899, 4.261], [4.018, 4.618, 2.205], [0.497, 10.197, 4.958], [6.206, 0.839, 10.292], [5.086, 5.868, 5.417], [1.837, 2.695, 4.83], [7.995, 9.222, 8.841], [8.551, 4.068, 3.422], [1.676, 6.495, 4.568], [3.2, 10.505, 10.998], [3.098, 0.583, 7.864]], "O": [[7.036, 7.478, 4.784], [9.894, 11.475, 10.03], [3.783, 1.196, 10.186], [3.615, 5.626, 9.55], [5.78, 11.456, 5.486], [1.778, 0.587, 0.298], [1.549, 0.307, 3.694], [3.241, 10.073, 8.861], [11.645, 1.813, 6.03], [4.5, 6.798, 3.285], [7.866, 11.413, 3.375], [3.128, 6.846, 6.482], [10.205, 11.118, 5.84], [1.042, 0.665, 8.978], [7.771, 11.508, 0.485], [11.319, 5.991, 11.704], [6.147, 1.965, 8.169], [6.284, 4.676, 3.512], [0.211, 9.66, 8.069], [10.322, 8.88, 0.556], [8.154, 2.503, 1.666], [3.641, 1.573, 5.78], [9.867, 2.757, 8.406], [0.842, 4.43, 9.529], [6.666, 4.518, 6.773], [8.462, 5.755, 1.681], [9.988, 8.206, 9.67], [4.526, 8.546, 11.653], [2.869, 3.051, 8.313], [6.676, 7.462, 8.216], [7.986, 2.4, 10.539], [4.948, 11.496, 0.618], [4.794, 9.92, 3.278], [11.002, 2.909, 3.275], [6.182, 4.491, 9.93], [9.79, 5.536, 7.981], [11.255, 2.721, 11.594], [1.543, 8.783, 0.112], [9.147, 8.202, 6.79], [0.199, 7.889, 5.779], [5.651, 5.73, 0.765], [9.26, 5.483, 5.161], [2.839, 3.582, 11.598], [1.656, 8.695, 3.357], [6.311, 10.404, 9.884], [2.003, 2.934, 2.366], [1.274, 7.103, 8.733], [4.672, 1.44, 3.005], [8.379, 2.419, 5.207], [5.536, 2.576, 0.394], [0.902, 4.712, 6.04], [2.096, 6.156, 1.712], [7.392, 8.853, 2.189], [3.351, 4.576, 4.51], [10.638, 9.361, 3.253], [7.461, 8.122, 10.964], [11.357, 6.369, 3.144], [8.634, 5.165, 10.582], [2.554, 10.484, 6.066], [10.39, 0.292, 1.743]], "Y": [[3.771, 11.535, 4.399], [9.267, 7.024, 11.548], [1.424, 2.329, 10.335], [6.638, 9.8, 4.307], [9.175, 10.223, 1.847], [0.193, 8.067, 1.808], [3.639, 1.648, 0.994], [10.996, 7.562, 7.83], [10.495, 4.312, 9.949], [6.589, 0.977, 2.005], [0.571, 1.208, 1.98], [6.375, 9.705, 0.266], [7.221, 4.095, 0.211], [2.164, 5.123, 7.858], [9.452, 1.261, 11.658], [6.672, 6.738, 2.504], [4.287, 3.507, 9.928], [7.637, 3.551, 8.637], [2.276, 8.76, 7.509], [7.96, 6.359, 6.848]]}}, "run_times": ["melt and quench on the learned potential PET-MAD-S 1.6 (with VASP's single points, to correct its pressure), 5 runs (100 atoms): 6,234 to 11,310 s each on 4 vCPUs (AMD EPYC).", "r²SCAN+rVV10 relaxation in VASP, 5 runs (100 atoms): 369 to 3,017 s each on 16 vCPUs (AMD EPYC, Intel Xeon).", "r²SCAN response to a field in VASP, 3 runs (100 atoms): 2,576 to 6,967 s each on 16 vCPUs (AMD EPYC, Intel Xeon).", "r²SCAN+rVV10 force constants in VASP, 3 runs (100 atoms): 806 to 1,224 s each on 16 vCPUs (AMD EPYC).", "r²SCAN+rVV10 elastic constants in VASP, 5 runs (100 atoms): 1,011 to 5,429 s each on 16 vCPUs (AMD EPYC, Intel Xeon).", "HSE06 levels in VASP, 3 runs (100 atoms): 414 to 664 s each on 16 vCPUs (AMD EPYC, Intel Xeon).", "r²SCAN optical spectrum in VASP, 3 runs (100 atoms): 1,437 to 1,788 s each on 16 vCPUs (AMD EPYC, Intel Xeon).", "melt and quench on the learned potential PET-MAD-S 1.6 (with VASP's single points, to correct its pressure), with no result as it passed its time limit: 39,604 s on 4 vCPUs (AMD EPYC)."]}